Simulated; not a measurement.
{"formula": "MnPd3Ga", "space_group": "C2/c", "property": "electric field gradients and quadrupole couplings", "method": {"name": "r²SCAN", "program": "our DFT code", "known_error": "In our tests on 74 crystals, none a known magnet or with a U, 83 quadrupole couplings lay typically 10% from the measured ones, but small ones can be far off, and in four salts with nearly degenerate d orbitals Fe's Mössbauer splittings were mostly 1.6 to 3 times too large."}, "notes": ["The gradients are for atoms at rest. Vzz is the tensor's principal value of largest size. A coupling is the size of eQVzz/h, for the isotope's tabulated quadrupole moment Q (Stone, IAEA, INDC(NDS)-0833, 2021). A site's number counts its element's sites in the structure's order.", "The gradients are those of the magnetic state, whose order, uneven filling of the orbitals or slight distortion can give a site a gradient or an asymmetry that the structure's symmetry forbids. Where it makes a site's atoms differ, the largest is given. An NQR line leaves out the hyperfine field of that order, which would split it.", "The remaining notes are on the crystal's structure and ground state.", "r²SCAN can give a metal moments that are too large, or that the real one lacks, and can choose the wrong order."], "caution": "Some of these results are doubtful; see the notes after them.", "structure": {"cell": {"a": 4.441, "b": 15.085, "c": 4.441, "beta": 99.07}, "sites": [["Mn", "4e", 0, 0.1486, 0.25], ["Pd", "4e", 0, 0.5582, 0.25], ["Pd", "4e", 0, 0.7497, 0.25], ["Pd", "4e", 0, 0.9415, 0.25], ["Ga", "4e", 0, 0.3546, 0.25]], "relaxed_in": "r²SCAN", "starting_structure": "a calculated one from the Alexandria database"}, "values": {"sites": {"Mn": {"Vzz_1e21_V_per_m2": -1.3, "asymmetry": 0.31, "isotope": "55Mn", "quadrupole_coupling_size_MHz": 10.3, "highest_NQR_line_MHz": 3.05}, "Pd1": {"Vzz_1e21_V_per_m2": 2.7, "asymmetry": 0.5, "isotope": "105Pd", "quadrupole_coupling_size_MHz": 43.1, "highest_NQR_line_MHz": 12.4}, "Pd2": {"Vzz_1e21_V_per_m2": 4.65, "asymmetry": 0.71, "isotope": "105Pd", "quadrupole_coupling_size_MHz": 74.2, "highest_NQR_line_MHz": 20.6}, "Pd3": {"Vzz_1e21_V_per_m2": 3.11, "asymmetry": 0.51, "isotope": "105Pd", "quadrupole_coupling_size_MHz": 49.6, "highest_NQR_line_MHz": 14.2}, "Ga": {"Vzz_1e21_V_per_m2": -2.03, "asymmetry": 0.44, "Vzz_axis": "at 48° to its shortest bond (to Pd)", "isotope": "69Ga", "quadrupole_coupling_size_MHz": 8.41, "highest_NQR_line_MHz": 4.34}}}, "ground_state": {"method": "r²SCAN", "program": "our DFT code", "energy_above_hull_meV_per_atom": 54, "magnetic_order": "antiferromagnetic"}, "notes_on_the_results": {"notes": ["By Löwdin's projections, Ga's p orbital along the axis of Vzz holds 0.85 electrons, and the two across it 0.81 each on average. These counts move charge from anions to cations, so they compare only between sites with like neighbours, and to about 0.03 electron. In our tests an imbalance of under 0.2 electron followed the gradient poorly.", "The gradient at Pd1, Pd2 and Pd3 is what is left of large parts that cancel. In our repeats of gradients over 0.3 × 10²¹ V/m² that passed our other checks, our DFT code's and VASP's sizes differed by over a quarter at 3 of 36 sites of Pd and 12 of 55 of Pt.", "At Mn, Pd1, Pd2 and Pd3, a coarser mesh of k-points may change the gradient by up to a quarter, or by 0.04 × 10²¹ V/m² where it is small.", "The remaining notes are on the crystal's structure and ground state.", "In its magnetic order, a distortion strains the crystal by up to 0.2% and shifts atoms by up to 0.01 Å, which is averaged out in the structure that is given."]}, "run_times": {"this_property": ["Our DFT code, r²SCAN single point with electric field gradients, 2 runs (20 atoms, spin-polarised): 3.6 min (336 k-points) and 17 min (672 k-points) on 16 vCPUs (AMD EPYC).", "Our DFT code, r²SCAN single point (20 atoms, 336 k-points, spin-polarised): 2.5 min on 16 vCPUs (AMD EPYC).", "Together these used 6.2 vCPU-hours."]}}